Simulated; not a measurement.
{"formula": "Y2TiCo2", "space_group": "Immm", "property": "magnetic ground state among collinear orders", "method": {"name": "r²SCAN", "program": "dft", "known_error": "On metals of V to Ni other than oxides and halides in our tests, it told rightly whether a magnet has a net moment or is an antiferromagnet in 82 of 96, made strong magnets' net moments 14% too large on average, and gave moments to 13 of 22 that have no magnetic order. Its competing phases and elements may have used any of our builds. Put on one zero, their energies agreed within 0.13 meV per atom in nine of ten, but about one magnetic run in fifty ended in another state."}, "notes": ["The moments are spins alone, and a site's is that within a sphere whose radius is about 0.4 of its atom's shortest bond.", "r²SCAN puts the magnetic metals Cr, Fe and Co too low in energy beside many of their compounds, so one that has been made can seem unstable, most of all where that element is among its competing phases.", "Plain r²SCAN's moments in the antiferromagnetic metals that we tested were about right where the measured ones are large, but 1 to 2 μB too high where those are about 2 μB or less. Plain r²SCAN also gives moments, small or large, to many metals that have no magnetic order."], "caution": "Some of these results are doubtful; see the notes after them.", "structure": {"cell": {"a": 3.831, "b": 5.532, "c": 9.127}, "sites": [["Y", "4i", 0, 0, 0.2981], ["Ti", "2b", 0, 0.5, 0.5], ["Co", "4g", 0, 0.2837, 0]], "relaxed_in": "r²SCAN", "starting_structure": "a calculated one from the Alexandria database"}, "values": {"magnetic_order": "antiferromagnetic", "kind_of_order_is_decided_in_this_method": false, "net_moment_μB_per_formula_unit": 0.0, "site_moments_μB": {"Y": [0.05, -0.05], "Ti": [0.89, -0.89], "Co": [1.02, -1.02]}, "list_of_orders": [{"order": "the ground state's order (spins opposed in none of the Co–Co pairs at 2.38 Å, all of the Co–Ti pairs at 2.48 Å, none of the Ti–Ti pairs at 3.86 Å and none of the Co–Ti pairs at 4.73 Å)", "energy_meV_per_magnetic_atom": -0.4}, {"order": "Co opposed to Ti (spins opposed in none of the Co–Co pairs at 2.38 Å, all of the Co–Ti pairs at 2.48 Å, none of the Ti–Ti pairs at 3.86 Å and all of the Co–Ti pairs at 4.73 Å)", "energy_meV_per_magnetic_atom": 0}, {"order": "spins opposed in none of the Co–Co pairs at 2.38 Å, half of the Co–Ti pairs at 2.48 Å, all of the Ti–Ti pairs at 3.86 Å and half of the Co–Ti pairs at 4.73 Å (0.4 μB on Ti)", "energy_meV_per_magnetic_atom": 16.4}, {"order": "spins opposed in all of the Co–Co pairs at 2.38 Å, all of the Co–Ti pairs at 2.48 Å, none of the Ti–Ti pairs at 3.86 Å and half of the Co–Ti pairs at 4.73 Å (0.7 μB on Ti and 0.7 μB on Co)", "energy_meV_per_magnetic_atom": 26}]}, "ground_state": {"method": "r²SCAN", "program": "dft", "energy_above_hull_meV_per_atom": 129}, "notes_on_the_results": {"notes": ["By their coarse meshes of k-points, the list's energies can be several meV off.", "The magnetic order is undecided, since the lowest states are too close to rank with confidence. One of them has a net moment of 0.9 μB per formula unit, and the values are for another. Spins are parallel out to 2.39 Å, and opposed in all of the Co–Ti pairs at 2.48 Å and in none of the Co–Co pairs at 3.14 Å. The spins form alternating (100) layers, 1.9 Å apart.", "This is the lowest state found from 12 collinear starts. The list's distances and energies, per Ti or Co atom, are from rougher runs with fewer k-points, on the structure relaxed from parallel spins. With the two compared states relaxed and with the full k-points, this state lies 0.9 meV per Ti or Co atom below the state that parallel spins led to. Some spins of a parallel start turned over by themselves, so there is no relaxed parallel state to compare with. The list leaves out further states, from +20 up."]}}